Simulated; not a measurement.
{"formula": "BaSrCuO3", "space_group": "C2/m", "property": "a calculation that gave no result", "of": {"calculation": "magnetocrystalline anisotropy", "settings": {"functional": "r2SCAN", "self-consistent": false}}, "method": {"name": "magnetocrystalline anisotropy, for the crystal as relaxed in r²SCAN+U (U = 3 eV on Cu)", "program": "dft"}, "notes": ["The remaining notes are on the crystal's structure and ground state.", "In our tests on ten oxides and oxychlorides of divalent Cu, the gap in r²SCAN with a U missed measured ones by 0.4 eV on average, and was from 1.0 too narrow to 0.4 too wide.", "r²SCAN+U can choose the wrong magnetic order, or give one to a crystal that really has none."], "structure": {"cell": {"a": 13.382, "b": 3.998, "c": 7.332, "beta": 105.71}, "sites": [["Ba", "4i", 0.1455, 0, 0.0753], ["Sr", "4i", 0.1472, 0, 0.5709], ["Cu", "4i", 0.4992, 0, 0.7307], ["O", "4i", 0.0002, 0, 0.2688], ["O", "4i", 0.3468, 0, 0.6606], ["O", "4i", 0.3494, 0, 0.1898]], "relaxed_in": "r²SCAN+U (U = 3 eV on Cu)", "starting_structure": "a calculated one from the Alexandria database"}, "ground_state": {"method": "r²SCAN+U", "program": "dft", "energy_above_hull_meV_per_atom": 7, "magnetic_order": "antiferromagnetic"}, "notes_on_the_results": {"notes": ["The anisotropy is not settled, since second variation couldn't be solved, and self-consistent runs alone aren't made for an order of so low a symmetry. The finest k-mesh has 36 points, with a smearing of 0.05 eV."]}, "run_times": {"this_calculation": ["r²SCAN single point with force-theorem magnetic anisotropy, stopped by an error (24 atoms, 36 k-points, spin-polarised): 74 s on 16 vCPUs (AMD EPYC).", "r²SCAN single point (24 atoms, 36 k-points, spin-polarised): 39 s on 16 vCPUs (AMD EPYC).", "pymatgen, Ewald sums of magnetic dipoles: 1 s on 4 vCPUs (Intel Xeon).", "Together these used 30 vCPU-minutes."]}}